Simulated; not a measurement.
{"material": "amorphous SiO₂/largely crystalline HfO₂ with an oxide layer of 75% Ac and 25% Ga", "family": "dipole layers between amorphous silica and largely crystalline hafnia", "design": {"dopant": "Ac", "codopant": "Ga", "share": 25}, "added_cations_1e14_per_cm2": {"Ac": 5.44, "Ga": 1.81}, "method": "Learned potentials made this structure. NEP89 quenched the two films, and PET-MAD relaxed them, and then, with every mass set to 25 u, melted the middle of the stack at 5000 K, held it at 3200 K for 4.5 ps, cooled it to 1400 K in 9 ps and then to 100 K, and relaxed it. r²SCAN at 500 eV (PAW, Γ point, dipole correction) then relaxed it for up to 12 steps, towards 0.12 eV/Å. Atoms tagged 0 stayed where the potentials put them, and those tagged 2 moved as one body. The undoped stacks' and crystalline oxides' values were calculated beforehand in the DFT code, with the same PAW files. A threshold shift is the vacuum step of a blank, which is the same stack with a layer of HfO₂, less this stack's.", "check_against_measurements": "This method missed its check: for six elements, differences between mean shifts were 0.32 V off, where 0.25 was allowed and predicting no change gives 0.44. That supports a large change's direction, and not its size. The other quantities are unchecked. No measured shift was compared for Ac. No measured shift was compared for Ga.", "limits": "There is no silicon channel, gate metal or fixed charge, and the layer was put at the interface by hand. The potentials have no explicit long-range electrostatics. PET-MAD's energies favour large dipoles more than r²SCAN's do, so it probably exaggerates differences between layers. The slab's free faces can set its gap. The melt's height is fixed by an assumed volume for each oxide, which the added thickness mostly repeats.", "note": "This is one small glass. Its step scatters from glass to glass by 0.6 to 1.2 V, depending on the layer, so only the mean of many is a prediction. A state's shares are as the DFT code divides it among the atoms, and another division would give other shares.", "zero_of_the_shifts": "The blank only adds HfO₂ to HfO₂, which should shift nothing, yet its vacuum step lies 0.26 ± 0.05 V from that of the stack with no layer, for an unknown cause. So the zero of these shifts is unsure by about that much, and those from the blank were mostly more negative than the measured ones.", "threshold_shift_of_all_cells_V": {"mean": -0.491, "standard_error": 0.072, "cells": 126, "mean_from_the_stack_with_no_layer": -0.238}, "r2SCAN": {"vacuum_step_hafnia_less_silica_eV": -2.474, "slab_gap_eV": 3.336, "highest_filled_state_shares": {"O": 0.95, "Si": 0.02, "Hf": 0.0, "Ac": 0.01, "Ga": 0.02}, "lowest_empty_state_shares": {"O": 0.39, "Si": 0.0, "Hf": 0.61, "Ac": 0.0, "Ga": 0.0}, "threshold_shift_V": 1.136, "largest_force_left_eV_per_angstrom": 0.109, "dopants": {"Ac": {"effective_coordination_number": 5.97, "oxygen_bond_angstrom": 2.54, "share_of_its_oxygens_on_Si": 0.55, "share_of_its_oxygens_on_Hf": 0.61}, "Ga": {"effective_coordination_number": 3.98, "oxygen_bond_angstrom": 1.883, "share_of_its_oxygens_on_Si": 0.75, "share_of_its_oxygens_on_Hf": 0.12}}, "Si_O_Si_bridges": 38, "oxygens_on_one_Si": 20, "O_O_bonds": 0}, "structure_from_the_learned_potentials": {"cell_angstrom": [10.5, 10.5, 30.0], "elements": "O Si O O O O Si O O O Si O O O Si O O Si O Si O Si O O O Si O Si Si O Si Si O O O O Si O O O O O Si O O O O O Si Si Si Si O O O O O O O O Si O O Si Si Si O O Si O Si O Hf O O O Hf Hf Hf O O O Hf Hf O O O Hf Hf O O Hf O O O O Hf O O Hf Hf Hf O O O O O O Hf O Hf O O O O O Hf O Hf Hf O Hf O Hf O O O O O O Hf O Hf O O O O O Hf Hf O O O O O O O Ac Ac Ac Ac O Ac O O O O Ga O Ga Ac O O O", "tags": "10101111011001011011101010001011110111000010000100101010010000010110110022222221112212211212111112211222112221112121212121212121221122121211121111111111111111111111", "positions_angstrom": [[3.141, 9.787, 11.719], [9.276, 6.598, 9.031], [3.667, 1.805, 12.4], [2.996, 5.014, 5.314], [7.464, 2.93, 15.949], [3.914, 6.343, 17.703], [1.904, 3.906, 15.11], [0.012, 9.606, 12.268], [1.563, 6.036, 7.045], [5.317, 5.49, 10.15], [9.036, 10.288, 12.577], [9.256, 2.443, 7.599], [2.486, 1.594, 9.039], [5.593, 0.021, 10.764], [8.118, 1.306, 7.488], [8.142, 0.202, 11.291], [6.623, 6.767, 12.022], [5.619, 5.34, 8.585], [6.558, 2.363, 10.995], [4.294, 9.538, 10.566], [9.151, 6.318, 12.93], [3.418, 9.474, 7.568], [4.872, 4.043, 12.19], [8.483, 7.932, 8.513], [1.738, 0.824, 13.793], [4.455, 5.193, 6.017], [5.246, 6.572, 5.655], [1.819, 4.564, 6.382], [5.145, 6.657, 11.312], [4.248, 5.209, 7.675], [3.385, 3.358, 12.268], [1.547, 2.624, 9.932], [0.361, 3.675, 14.728], [3.985, 6.523, 12.398], [0.328, 7.123, 8.978], [3.075, 1.042, 18.911], [7.166, 8.966, 14.648], [0.765, 1.587, 10.908], [0.644, 3.569, 8.886], [4.739, 2.2, 7.731], [10.146, 8.079, 6.604], [4.772, 8.794, 6.992], [2.014, 9.21, 15.937], [6.522, 4.073, 8.066], [7.016, 1.912, 6.454], [3.622, 9.763, 9.171], [6.17, 6.789, 8.113], [4.906, 8.066, 10.569], [5.922, 2.996, 6.975], [5.887, 7.631, 6.74], [6.929, 0.914, 10.437], [8.675, 8.676, 7.087], [5.543, 0.852, 17.994], [8.685, 10.321, 7.136], [6.456, 2.546, 13.584], [0.257, 4.085, 6.278], [2.465, 3.141, 6.903], [2.001, 8.163, 17.128], [2.119, 8.528, 7.421], [7.323, 1.287, 8.902], [10.026, 3.853, 7.732], [3.101, 0.407, 6.835], [5.366, 3.873, 5.715], [8.014, 5.942, 11.89], [0.922, 7.451, 7.484], [6.105, 3.151, 15.053], [5.683, 4.661, 15.11], [9.201, 5.213, 8.132], [6.351, 3.376, 12.192], [7.58, 4.401, 12.139], [3.167, 1.871, 7.583], [7.318, 8.254, 6.25], [9.696, 2.479, 23.156], [8.341, 9.483, 24.617], [3.091, 5.979, 24.627], [8.341, 5.978, 24.618], [9.709, 5.978, 23.15], [7.04, 4.226, 24.256], [9.709, 9.48, 23.148], [9.723, 6.218, 20.976], [0.471, 9.732, 15.669], [7.047, 2.015, 20.02], [1.794, 7.728, 24.256], [7.046, 7.729, 24.248], [1.953, 4.422, 18.842], [8.283, 0.743, 22.666], [5.891, 2.481, 24.684], [8.56, 0.689, 20.542], [10.419, 7.784, 20.002], [3.033, 4.221, 22.675], [9.543, 2.383, 21.0], [1.786, 0.731, 24.264], [3.946, 5.896, 20.928], [8.345, 7.962, 19.145], [1.812, 6.962, 19.706], [1.564, 9.306, 20.475], [5.417, 0.888, 19.986], [0.639, 2.479, 24.686], [5.562, 4.226, 22.872], [1.924, 6.198, 17.761], [3.827, 1.527, 17.095], [4.457, 5.979, 23.154], [0.313, 4.226, 22.873], [5.901, 5.984, 24.676], [2.436, 3.617, 10.948], [2.385, 2.829, 16.288], [3.045, 7.731, 22.672], [5.561, 0.733, 22.872], [4.444, 2.48, 23.163], [2.546, 8.49, 14.572], [3.326, 7.896, 20.563], [5.831, 8.159, 14.379], [5.902, 9.478, 24.678], [4.981, 2.097, 15.579], [5.572, 7.731, 22.86], [3.082, 10.46, 16.2], [7.04, 0.732, 24.255], [4.123, 9.834, 20.981], [4.456, 9.481, 23.156], [8.488, 6.952, 17.281], [3.082, 2.482, 24.644], [5.341, 5.852, 18.996], [8.284, 4.22, 22.668], [3.146, 3.952, 20.438], [0.65, 5.982, 24.68], [1.97, 5.418, 15.79], [3.09, 9.482, 24.628], [1.675, 2.454, 20.65], [0.313, 0.733, 22.873], [3.032, 0.743, 22.677], [7.163, 7.95, 20.73], [9.515, 3.971, 17.843], [1.788, 4.226, 24.263], [8.333, 2.481, 24.635], [7.051, 5.761, 17.914], [0.323, 7.73, 22.863], [6.737, 6.009, 20.642], [8.296, 7.731, 22.662], [2.38, 0.604, 20.79], [9.247, 3.892, 15.91], [9.433, 9.347, 21.057], [0.649, 9.476, 24.679], [5.222, 7.847, 19.742], [9.21, 5.894, 15.744], [4.713, 3.971, 19.166], [6.678, 10.472, 14.921], [10.344, 6.879, 18.106], [0.647, 2.327, 18.38], [7.842, 0.639, 16.904], [4.237, 6.424, 14.669], [0.051, 7.628, 13.996], [9.396, 0.618, 18.757], [4.304, 0.113, 13.809], [2.798, 3.982, 13.734], [4.254, 2.225, 21.057], [8.663, 6.178, 10.435], [9.95, 1.813, 16.227], [0.214, 0.946, 14.769], [8.324, 9.018, 13.451], [1.531, 0.347, 11.997], [8.278, 4.284, 20.112], [6.792, 9.983, 20.504], [9.253, 0.96, 13.655], [8.005, 8.509, 16.027]]}, "structure_after_r2SCAN": {"cell_angstrom": [10.5, 10.5, 30.0], "elements": "O Si O O O O Si O O O Si O O O Si O O Si O Si O Si O O O Si O Si Si O Si Si O O O O Si O O O O O Si O O O O O Si Si Si Si O O O O O O O O Si O O Si Si Si O O Si O Si O Hf O O O Hf Hf Hf O O O Hf Hf O O O Hf Hf O O Hf O O O O Hf O O Hf Hf Hf O O O O O O Hf O Hf O O O O O Hf O Hf Hf O Hf O Hf O O O O O O Hf O Hf O O O O O Hf Hf O O O O O O O Ac Ac Ac Ac O Ac O O O O Ga O Ga Ac O O O", "tags": "10101111011001011011101010001011110111000010000100101010010000010110110022222221112212211212111112211222112221112121212121212121221122121211121111111111111111111111", "positions_angstrom": [[3.222, 9.778, 11.723], [9.276, 6.598, 9.031], [3.577, 1.807, 12.238], [2.996, 5.014, 5.314], [7.621, 2.946, 15.85], [4.101, 6.572, 17.696], [2.039, 3.977, 15.126], [0.118, 9.738, 12.228], [1.563, 6.036, 7.045], [5.305, 5.453, 10.137], [9.153, 10.415, 12.564], [9.256, 2.443, 7.599], [2.486, 1.594, 9.039], [5.671, -0.056, 10.77], [8.118, 1.306, 7.488], [8.201, 0.329, 11.312], [6.553, 6.704, 12.041], [5.619, 5.34, 8.585], [6.454, 2.35, 10.924], [4.332, 9.509, 10.549], [9.069, 6.323, 12.968], [3.418, 9.474, 7.568], [4.884, 4.04, 12.177], [8.483, 7.932, 8.513], [1.863, 0.892, 13.826], [4.455, 5.193, 6.017], [5.246, 6.572, 5.655], [1.819, 4.564, 6.382], [5.102, 6.631, 11.27], [4.248, 5.209, 7.675], [3.385, 3.388, 12.219], [1.568, 2.66, 9.932], [0.492, 3.823, 14.733], [3.903, 6.498, 12.304], [0.328, 7.123, 8.978], [3.253, 1.269, 18.904], [7.274, 9.082, 14.601], [0.806, 1.652, 10.938], [0.644, 3.569, 8.886], [4.739, 2.2, 7.731], [10.146, 8.079, 6.604], [4.772, 8.794, 6.992], [2.118, 9.272, 15.871], [6.522, 4.073, 8.066], [7.016, 1.912, 6.454], [3.622, 9.763, 9.171], [6.17, 6.789, 8.113], [4.92, 8.026, 10.491], [5.922, 2.996, 6.975], [5.887, 7.631, 6.74], [6.947, 0.915, 10.436], [8.675, 8.676, 7.087], [5.699, 1.0, 17.975], [8.685, 10.321, 7.136], [6.472, 2.5, 13.503], [0.257, 4.085, 6.278], [2.465, 3.141, 6.903], [2.1, 8.342, 17.162], [2.119, 8.528, 7.421], [7.323, 1.287, 8.902], [10.026, 3.853, 7.732], [3.101, 0.407, 6.835], [5.366, 3.873, 5.715], [7.978, 5.935, 11.889], [0.922, 7.451, 7.484], [6.254, 3.173, 14.979], [5.924, 4.71, 14.981], [9.201, 5.213, 8.132], [6.35, 3.366, 12.128], [7.594, 4.366, 12.035], [3.167, 1.871, 7.583], [7.318, 8.254, 6.25], [9.853, 2.76, 23.17], [8.498, 9.764, 24.631], [3.248, 6.26, 24.641], [8.498, 6.259, 24.632], [9.866, 6.258, 23.164], [7.197, 4.507, 24.27], [9.866, 9.761, 23.162], [9.89, 6.535, 20.99], [0.564, 9.767, 15.594], [7.231, 2.253, 19.966], [1.951, 8.009, 24.27], [7.203, 8.01, 24.262], [2.17, 4.654, 18.869], [8.44, 1.024, 22.68], [6.048, 2.762, 24.698], [8.725, 0.96, 20.544], [10.614, 8.039, 19.941], [3.19, 4.502, 22.689], [9.707, 2.646, 21.028], [1.944, 1.012, 24.278], [4.122, 6.195, 20.969], [8.552, 8.254, 19.06], [2.008, 7.218, 19.69], [1.726, 9.565, 20.483], [5.591, 1.141, 19.95], [0.796, 2.76, 24.7], [5.719, 4.507, 22.886], [2.117, 6.389, 17.736], [3.951, 1.558, 17.03], [4.614, 6.26, 23.168], [0.47, 4.507, 22.887], [6.058, 6.265, 24.69], [2.442, 3.71, 10.907], [2.496, 2.884, 16.299], [3.202, 8.012, 22.686], [5.718, 1.014, 22.886], [4.602, 2.761, 23.177], [2.64, 8.471, 14.562], [3.514, 8.162, 20.549], [5.909, 8.333, 14.271], [6.059, 9.758, 24.692], [5.078, 2.204, 15.556], [5.729, 8.011, 22.874], [3.23, 10.493, 16.13], [7.197, 1.013, 24.269], [4.296, 10.106, 21.012], [4.613, 9.762, 23.17], [8.698, 7.093, 17.234], [3.24, 2.763, 24.658], [5.535, 6.158, 18.999], [8.441, 4.501, 22.682], [3.349, 4.227, 20.448], [0.807, 6.263, 24.694], [2.202, 5.468, 15.831], [3.247, 9.763, 24.642], [1.888, 2.705, 20.687], [0.47, 1.014, 22.887], [3.189, 1.024, 22.691], [7.429, 8.25, 20.691], [9.606, 4.124, 17.806], [1.945, 4.507, 24.277], [8.49, 2.762, 24.649], [7.24, 5.974, 17.934], [0.481, 8.01, 22.877], [6.937, 6.334, 20.643], [8.453, 8.012, 22.676], [2.571, 0.859, 20.786], [9.36, 3.997, 15.872], [9.553, 9.571, 21.072], [0.806, 9.757, 24.693], [5.4, 8.143, 19.724], [9.396, 6.012, 15.731], [4.962, 4.283, 19.275], [6.819, 10.59, 14.926], [10.517, 6.989, 18.132], [0.81, 2.562, 18.397], [8.04, 0.683, 16.906], [4.403, 6.461, 14.572], [0.154, 7.678, 13.791], [9.613, 0.807, 18.813], [4.474, 0.189, 13.762], [2.885, 3.992, 13.723], [4.448, 2.477, 21.067], [8.652, 6.225, 10.444], [10.116, 1.93, 16.226], [0.329, 1.014, 14.766], [8.434, 9.127, 13.406], [1.713, 0.489, 12.014], [8.422, 4.542, 20.088], [6.958, 10.252, 20.519], [9.367, 1.076, 13.656], [8.084, 8.583, 15.979]]}, "run_times": ["melt and quench of 2 cells with the learned potential PET-MAD, 64 runs (164 atoms): 3,773 to 7,438 s each on 4 vCPUs (AMD EPYC).", "r²SCAN relaxation, 128 runs (164 atoms): 340 to 8,489 s each on 16 vCPUs (AMD EPYC, Intel Xeon).", "HSE06 single point, 4 runs (164 atoms): 819 to 1,460 s each on 16 vCPUs (AMD EPYC)."]}